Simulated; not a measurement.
{"formula": "CuTeF6", "space_group": "P-1", "property": "electric field gradients and quadrupole couplings", "method": {"name": "r²SCAN+U (U = 3 eV on Cu)", "program": "dft", "known_error": "In our tests on 74 crystals, none a known magnet or with a U, 83 quadrupole couplings lay typically 10% from the measured ones, but small ones can be far off, and in four salts with nearly degenerate d orbitals Fe's Mössbauer splittings were mostly 1.6 to 3 times too large."}, "notes": ["The gradients are for atoms at rest. Vzz is the tensor's principal value of largest size. A coupling is the size of eQVzz/h, for the isotope's tabulated quadrupole moment Q (Stone, IAEA, INDC(NDS)-0833, 2021). A site's number counts its element's sites in the structure's order.", "Spin–orbit coupling is left out, which can move the gradients at and beside Te. In our tests it moved some heavy elements' by next to nothing, and Bi's in Bi₂Se₃ by over half.", "The gradients are those of the magnetic state, whose order, uneven filling of the orbitals or slight distortion can give a site a gradient or an asymmetry that the structure's symmetry forbids. Where it makes a site's atoms differ, the largest is given. An NQR line leaves out the hyperfine field of that order, which would split it.", "The remaining notes are on the crystal's structure and ground state.", "In our tests on five chlorides and bromides, the gap in r²SCAN with a U was up to 1.5 eV too narrow. We have tested no fluoride, whose gap may be several eV too narrow.", "r²SCAN+U can choose the wrong magnetic order, or give one to a crystal that really has none.", "With a U, an order of the d orbitals can distort a crystal far more than it really does."], "caution": "The crystal's structure or ground state is in some doubt; see the notes after the results.", "structure": {"cell": {"a": 5.148, "b": 5.263, "c": 5.566, "alpha": 63.34, "beta": 64.61, "gamma": 60.79}, "sites": [["Cu", "1a", 0, 0, 0], ["Te", "1h", 0.5, 0.5, 0.5], ["F", "2i", 0.1182, 0.3817, 0.75], ["F", "2i", 0.2352, 0.893, 0.2406], ["F", "2i", 0.3883, 0.7536, 0.7485]], "relaxed_in": "r²SCAN+U (U = 3 eV on Cu)", "starting_structure": "a calculated one from the Alexandria database"}, "values": {"sites": {"Cu": {"Vzz_1e21_V_per_m2": 29.4, "asymmetry": 0.05, "Vzz_axis": "towards a neighbouring F", "isotope": "63Cu", "quadrupole_coupling_size_MHz": 157, "highest_NQR_line_MHz": 78.4}, "Te": {"Vzz_1e21_V_per_m2": 9.29, "asymmetry": 0.15}, "F1": {"Vzz_1e21_V_per_m2": 12.1, "asymmetry": 0.23}, "F2": {"Vzz_1e21_V_per_m2": 14.0, "asymmetry": 0.27}, "F3": {"Vzz_1e21_V_per_m2": 11.9, "asymmetry": 0.19}}}, "ground_state": {"method": "r²SCAN+U", "program": "dft", "energy_above_hull_meV_per_atom": 119, "magnetic_order": "antiferromagnetic"}, "notes_on_the_results": {"notes": ["By Löwdin's projections, Cu's d orbitals hold 9.14 electrons, and dxy + dx²−y² − (dxz + dyz)/2 − dz² is +0.80, with z along the axis of Vzz. These counts move charge from anions to cations, so they compare only between sites with like neighbours, and to about 0.03 electron. A positive imbalance makes Vzz more positive, but uneven p orbitals, which aren't counted, often outweigh it.", "The remaining notes are on the crystal's structure and ground state.", "The crystal's relaxation began in space group R-3 with 8 atoms in the primitive cell, and didn't keep that symmetry.", "The electrons with a U may settle in several states, and this is the lowest that a search found in this cell."]}, "run_times": {"this_property": ["r²SCAN+U single point with electric field gradients (16 atoms, 196 k-points, spin-polarised): 26 s on 16 vCPUs (AMD EPYC).", "r²SCAN+U single point (16 atoms, 196 k-points, spin-polarised): 34 s on 16 vCPUs (AMD EPYC).", "Together these used 16 vCPU-minutes."]}}